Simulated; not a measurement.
{"formula": "Y3SbSe", "space_group": "Pnma", "property": "orbital make-up of the electronic states", "method": {"name": "r²SCAN+rVV10, with Löwdin's projections of the states", "program": "our DFT code", "known_error": "In our tests on 61 crystals, our DFT code and VASP agreed within 0.05 eV on a centre and 1 point on a share nine times in ten, but another choice of orbitals often changes a share by 10 to 60% of itself, and typically moves a centre by 0.1 eV, or by 0.3 for an early metal's d and 0.7 for a metal's p."}, "notes": ["Our DFT code projects the states on free atoms' orbitals, made orthogonal by Löwdin's method, and our own script averages over energy, so counts and shares are approximate.", "A shell's centre is the mean energy of the middle 80% of its filled states, over all its element's atoms, and its marks are the means around their 10% and 90% points. Its count includes its share of the bonds, so a formally empty shell has one too.", "Energies are from the Fermi level, and states are counted down to −17 eV. A shell may have gaps between its marks, so its centre is a mean and needn't be a level. Weight in a distant band can pull a mark far out, and the centre too.", "Densities of states are of both spins, and are converged to about 5%, except beside narrow peaks and in dips. Those at the Fermi level are averaged over about 0.1 eV, so beside a steep edge they take in its tail.", "The rest of the states lies in shells that aren't named, such as most elements' outer s, or in no orbital, as between the atoms. Most metals' empty p shells aren't projected on, so their neighbours' counts and shares take in part of that weight.", "The d shell of Y is wide enough to take in part of the neighbours' states, so its weight in the filled states and at the Fermi level can be too high.", "These states are calculated without spin–orbit coupling, which would split Sb 5p and Se 4p.", "The remaining notes are on the crystal's structure and ground state.", "r²SCAN+rVV10 can give a metal moments that are too large, or that the real one lacks, and can choose the wrong order."], "caution": "The crystal's structure or ground state is in some doubt; see the notes after the results.", "structure": {"cell": {"a": 8.671, "b": 4.135, "c": 14.852}, "sites": [["Y", "4c", 0.0306, 0.25, 0.1153], ["Y", "4c", 0.1556, 0.25, 0.524], ["Y", "4c", 0.3032, 0.25, 0.7789], ["Sb", "4c", 0.424, 0.25, 0.1788], ["Se", "4c", 0.1667, 0.25, 0.9459]], "relaxed_in": "r²SCAN+rVV10", "starting_structure": "a calculated one from the Alexandria database"}, "values": {"filled_shells": {"Y 4d": {"electrons_per_atom": 2.2, "centre_eV": -2.21, "lower_mark_eV": null, "upper_mark_eV": -0.3}, "Sb 5s": {"electrons_per_atom": 1.5, "centre_eV": -9.81, "lower_mark_eV": -10.2, "upper_mark_eV": -9.0}, "Sb 5p": {"electrons_per_atom": 3.8, "centre_eV": -3.06, "lower_mark_eV": -4.2, "upper_mark_eV": -2.0}, "Se 4p": {"electrons_per_atom": 4.5, "centre_eV": -5.02, "lower_mark_eV": -5.8, "upper_mark_eV": -3.8}}, "states_at_the_fermi_level_per_eV_per_atom": 0.51, "mean_states_per_eV_per_atom_in_ranges_from_the_fermi_level": {"−1.5 to 0 eV": 0.55, "−0.3 to 0 eV": 0.62, "0 to 0.3 eV": 0.45, "0 to 1.5 eV": 0.61}, "shares_at_the_fermi_level_percent": {"Y 4d": 83, "Se 4p": 3, "Sb 5p": 3, "the rest": 11}, "states_at_the_fermi_level_per_eV_per_atom_of_its_element": {"Y 4d": 0.71, "Sb 5s": 0.012, "Sb 5p": 0.064, "Se 4p": 0.068}}, "ground_state": {"method": "r²SCAN+rVV10", "program": "our DFT code", "energy_above_hull_meV_per_atom": 44, "magnetic_order": "antiferromagnetic", "kind_of_order_is_decided_in_this_method": false}, "notes_on_the_results": {"notes": ["Part of Y 4d lies far down, among the s bands, which pull its lower mark down to −7.3 eV, so that isn't given as a value.", "Within 1.5 eV of the Fermi level the density of states, per eV and atom and averaged over about 0.1 eV, is highest (0.93) at −0.55 eV. It stays above half of that from −0.93 to +0.08 eV. Within 1.5 eV of the Fermi level it is lowest (0.097) at the lower end of that range.", "The remaining notes are on the crystal's structure and ground state.", "The magnetic order is undecided, since the lowest states are too close to rank with confidence."]}, "run_times": {"this_property": ["Our DFT code, r²SCAN+rVV10 single point with density of states (20 atoms, 108 k-points, 640-point k-mesh for the density of states, spin-polarised): 21 min on 16 vCPUs (Intel Xeon)."]}}